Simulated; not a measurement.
{"formula": "HfZrAs2S2", "space_group": "Imm2", "property": "optical response and colour of a metal", "method": {"name": "r²SCAN", "program": "dft", "known_error": "In our tests on 21 metals, its reflectance near 633 nm missed the measured one by 4 percentage points in the median, but by 19 to 28 in copper, TiN and AuAl₂, and in an earlier test by 38 in VN."}, "notes": ["The spectrum is that of independent particles, without local fields or spin–orbit coupling. The free electrons' damping isn't calculated, but taken as 0.1 eV. The transitions between bands are smeared by 0.1 eV, and their lifetimes, which would smooth peaks and dips, are left out.", "A reflectance is a flat surface's at normal incidence, and the colour is that of its mirror reflection in daylight. They and ε are means over polarisations. The film is free-standing and has that mean ε, and the sunlight is AM1.5G. The sphere is far smaller than the wavelength, and a value for a range is a mean over photon energy.", "The lowest plasmon is taken as the first energy at which ε₁ rises through zero with an ε₂ under 2, or under 5 if that zero is sharp. The strongest peak of energy loss can lie far higher. Over 8 eV ε₁ often grazes zero, so the plasmon can be many eV wide, and another zero could have counted. Its energy hasn't been tested against measurement."], "values": {"unscreened_plasma_energy_of_free_electrons_eV": 1.84, "least_unscreened_plasma_energy_over_polarisations_eV": 0.87, "polarisation_of_plasmon_and_onset": "along a", "lowest_plasmon_eV": 20.28, "interband_onset_eV": null, "reflectance_percent": {"450 nm": 42, "550 nm": 45, "633 nm": 44, "650 nm": 42}, "permittivity_at_633_nm": {"ε1": 16, "ε2": 19}, "interband_ε2": {"0.5 eV": 14, "0.75 eV": 10, "1 eV": 9.1, "1.25 eV": 7.9, "1.5 eV": 8.2, "2 eV": 20, "3 eV": 13, "5 eV": 11}, "colour_CIELAB": {"L*": 73, "a*": -2, "b*": 3, "C*": 3}, "sunlight_absorbed_by_an_opaque_piece_percent": 57, "daylight_through_a_10_nm_film_percent": 29, "width_of_hyperbolic_range_eV": 0.21, "absorption_of_a_small_sphere_in_water_um2_per_um3": {"400 to 700 nm": 8.9, "700 to 1350 nm": 5.1}, "mean_interband_ε2_from_800_to_2500_nm": 9.3}, "structure": {"cell": {"a": 3.628, "b": 5.097, "c": 12.418}, "sites": [["Hf", "2a", 0, 0, 0], ["Zr", "2a", 0, 0, 0.277], ["As", "4d", 0, 0.2364, 0.6382], ["S", "2b", 0, 0.5, 0.3532], ["S", "2b", 0, 0.5, 0.9275]], "relaxed_in": "r²SCAN", "starting_structure": "a calculated one from the Open Quantum Materials Database"}, "ground_state": {"method": "r²SCAN", "program": "dft", "energy_above_hull_meV_per_atom": 3, "magnetic_order": "none"}, "notes_on_the_results": {"notes": ["The free electrons' plasma energy is 1.84 eV (2.9 along a, 1.0 along b and 0.9 along c). The plasmon is given for light polarised along a, where the crystal conducts best. That polarisation's ε₁ first rises through zero at 1.32 eV, but with an ε₂ of 6.4 that is too damped to count as a plasmon. The lowest zero that is sharp, or has little loss, is the plasmon at 20.28 eV.", "Up to 8 eV, the mean ε₂ of the transitions between bands has a local peak of 20 at 2.0 eV. For light polarised along a, the ε₂ of the transitions between bands is already over 1 at 0.3 eV, the lowest energy that is looked at, so no onset is given. A clear window, in which it stays under 1 just above the plasmon, is looked for only where the plasmon lies under 5 eV.", "At 633 nm, by axis, ε is 11 + 3.8i along a, 20 + 47i along b and 15 + 7.0i along c. Depending on the polarisation, it reflects 31% along a, 63% along b and 38% along c, a contrast of 32 points.", "Between 0.5 and 5 eV, a small sphere of it in water absorbs with its most prominent peak at 1.29 eV, where its cross-section for each volume is 7.0 μm² per μm³ and ε is −0.59 + 6.8i for the polarisation that absorbs most. By 5 eV that cross-section has risen further, to 43. The sphere's plasmon needs ε₁ near −3.5 and a small ε₂.", "From 0.43 eV to 0.64 eV the crystal is hyperbolic: ε₁ is negative for one polarisation and positive for another, and in both larger in size than ε₂. The loss matters least at 0.52 eV, where ε is −44 + 31i along a, 21 + 5.8i along b and 17 + 9.6i along c. Its lower end is set by the negative ε₁, and just beyond it ε is −64 + 64i along a. Its upper end is set by the negative ε₁, and just beyond it ε is −19 + 19i along a."]}, "run_times": {"this_property": ["r²SCAN single point with independent-particle optics (6 atoms, 560 k-points, 140-point k-mesh for the optics, 85 bands, k·p interpolation between the k-points): 50 s on 4 vCPUs (AMD EPYC)."]}}